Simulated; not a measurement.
{"material": "monolayer Bi₂Se₃ on VTe₂", "family": "contacts to monolayer semiconductors", "design": {"channel": "Bi2Se3", "contact": "VTe2", "face": null}, "system": "monolayer Bi₂Se₃ on VTe₂", "channel": "Bi₂Se₃", "contact": "VTe₂", "contact_structure": "1T", "contact_face": "(0001)", "method": "One unstrained sheet on a slab of the contact, relaxed in r²SCAN+rVV10 by our DFT code, with 0.1 eV of Gaussian smearing, from a structure that the learned potential PET-MAD had chosen and relaxed. The Fermi level and the electrostatic potential are from r²SCAN+rVV10 single points in our DFT code. The work of separation is from r²SCAN+rVV10 single points on the whole and its two parts, in our DFT code. The free sheet's HSE06 band edges, from our DFT code, with spin–orbit shifts from HSE06 runs with and without the coupling in our DFT code, are placed by the electrostatic potential at the sheet's innermost atoms. The values are the cells' weighted mean. The check against measurements used spin–orbit shifts from r²SCAN+rVV10 in VASP, and wasn't repeated with the shifts that are used here.", "check_against_measurements": {"summary": "Against published spectra of 18 monolayers on clean conductors (such as those of Bruix et al.), hole barriers were 0.20 eV off (root mean square, and 0.64 at worst), and the change from one channel to another 0.13 eV off, while three monolayer transistors' electron barriers (Xing et al. and Liu et al.) were 0.16 to 0.63 eV under the calculated ones. The change from one contact to another is much less sure: in those spectra it was 0.23 eV off, no better than predicting no change (0.20), and in devices, mostly of thicker flakes that were calculated as one sheet, it was 0.34 eV off against 0.42, a gain that rests on one laboratory's series, with only 5 of 14 large calculated changes measured at half their size or more. One more measured contact gave no result, as its relaxation didn't settle. A later comparison, with one spectrum each of MoSSe, WSSe, PtTe₂, phosphorene, arsenene and PbI₂ (such as that of Sakano et al.), was worse: their hole barriers were 0.38 eV off (0.73 for phosphorene), and a change of channel 0.41 eV, against 0.73 for predicting none. Beyond those, only the dichalcogenides of Mo and W, PtSe₂, InSe and GaSe were compared. The other properties, the metallic compounds and most of the other contacts weren't.", "properties": {"electron barrier": {"bar": "missed, with an error of 0.23 eV in a change of contact in spectra, against 0.20 for predicting no change, though it met the bar in devices and, over all the spectra, for a change of channel", "least_change_taken_as_resolved": "0.45 eV"}, "hole barrier": {"bar": "missed, with an error of 0.23 eV in a change of contact in spectra, against 0.20 for predicting no change, though it met the bar in devices and, over all the spectra, for a change of channel", "least_change_taken_as_resolved": "0.45 eV"}}, "failed": {"a barrier's change between two contacts, against spectra": "an error in a change of 0.23 eV, against a bar of 0.40 and 0.20 for predicting no change, though it beat that against devices"}}, "limits": "This is an ideal, clean and static contact to an undoped sheet, unlike a metal that is evaporated straight onto one. The free sheet's edges are moved rigidly, which leaves out the contact's screening of the gap and the mixing of their states. Barriers read from transistors can be far lower. Only pure Fe, Co and Ni have spin, and no charge density wave is looked for, though a contact's free top layer can relax into one. The sheet can shift one thin slab's work function by up to about 0.3 eV.", "caution": "Some of these results are doubtful; see the notes after them.", "definitions": "The electron barrier is the sheet's conduction edge less the Fermi level, and the hole barrier the Fermi level less its valence edge. The spacing is between the two facing planes of atoms. The work of separation parts the two without letting either relax.", "free_sheet": {"structure": "quintuple layer", "lattice_A": [4.129, 4.129], "ionisation_energy_eV": 6.283, "electron_affinity_eV": 5.511}, "values": {"electron_barrier_eV": -0.551, "hole_barrier_eV": 1.323, "work_function_of_slab_underside_eV": 4.818, "vacuum_level_change_on_adding_sheet_eV": 0.15, "rigid_work_of_separation_J_per_m2": 0.257, "spacing_between_outer_planes_A": 3.53}, "cells": [{"contact_thickness": "2 layers", "contact_strains": [-0.0034, -0.0034], "area_A2": 44.3, "weight": 1, "values": {"electron_barrier_eV": -0.551, "hole_barrier_eV": 1.323, "work_function_of_slab_underside_eV": 4.818, "vacuum_level_change_on_adding_sheet_eV": 0.15, "rigid_work_of_separation_J_per_m2": 0.257, "spacing_between_outer_planes_A": 3.53}, "largest_force_eV_per_A": 0.008, "structure_from_learned_potential": {"cell_A": [[0.0, 7.152, 0.0], [-6.194, -3.576, 0.0], [0.0, 0.0, 34.887]], "symbols": ["Bi", "Bi", "Se", "Se", "Se", "Bi", "Bi", "Se", "Se", "Se", "Bi", "Bi", "Se", "Se", "Se", "Te", "Te", "Te", "Te", "V", "V", "V", "V", "Te", "Te", "Te", "Te", "Te", "Te", "Te", "Te", "V", "V", "V", "V", "Te", "Te", "Te", "Te"], "positions_A": [[-5.034, -0.354, 26.334], [-2.954, 0.843, 22.453], [-5.026, 2.037, 24.368], [-4.999, -0.345, 20.877], [-2.964, 0.842, 27.887], [-0.904, -0.355, 26.336], [1.179, 0.845, 22.435], [-0.888, 2.036, 24.367], [-0.908, -0.349, 20.882], [1.166, 0.839, 27.884], [-2.969, 3.219, 26.334], [-0.891, 4.42, 22.443], [-2.959, 5.606, 24.363], [-2.946, 3.233, 20.872], [-0.898, 4.416, 27.885], [0.012, 3.608, 17.37], [-3.076, 1.802, 17.375], [0.037, 0.031, 17.365], [-3.074, -1.76, 17.382], [-1.012, 1.81, 15.669], [-4.107, 0.018, 15.668], [-1.013, 5.388, 15.668], [-4.099, 3.598, 15.668], [-5.139, -1.768, 13.966], [-2.042, 0.02, 13.966], [-5.139, 1.808, 13.968], [-2.042, 3.596, 13.965], [0.0, 3.576, 10.412], [-3.097, 1.788, 10.412], [0.0, 0.0, 10.412], [-3.097, -1.788, 10.412], [-1.032, 1.788, 8.709], [-4.13, 0.0, 8.709], [-1.032, 5.364, 8.709], [-4.13, 3.576, 8.709], [-5.162, -1.788, 7.0], [-2.065, 0.0, 7.0], [-5.162, 1.788, 7.0], [-2.065, 3.576, 7.0]]}, "structure_after_dft": {"cell_A": [[0.0, 7.152, 0.0], [-6.194, -3.576, 0.0], [0.0, 0.0, 34.887]], "symbols": ["Bi", "Bi", "Se", "Se", "Se", "Bi", "Bi", "Se", "Se", "Se", "Bi", "Bi", "Se", "Se", "Se", "Te", "Te", "Te", "Te", "V", "V", "V", "V", "Te", "Te", "Te", "Te", "Te", "Te", "Te", "Te", "V", "V", "V", "V", "Te", "Te", "Te", "Te"], "positions_A": [[-5.028, -0.349, 26.279], [-2.962, 0.84, 22.404], [-5.028, 2.036, 24.338], [-5.011, -0.352, 20.836], [-2.961, 0.843, 27.834], [-0.893, -0.349, 26.279], [1.174, 0.843, 22.396], [-0.892, 2.034, 24.337], [-0.913, -0.355, 20.842], [1.168, 0.841, 27.833], [-2.961, 3.222, 26.279], [-0.9, 4.417, 22.399], [-2.962, 5.607, 24.327], [-2.958, 3.231, 20.83], [-0.895, 4.417, 27.833], [-0.005, 3.588, 17.302], [-3.091, 1.782, 17.308], [0.022, 0.012, 17.294], [-3.089, -1.779, 17.32], [-1.028, 1.795, 15.582], [-4.127, -0.0, 15.585], [-1.031, 5.377, 15.584], [-4.107, 3.583, 15.584], [-5.154, -1.784, 13.89], [-2.061, 0.007, 13.888], [-5.154, 1.795, 13.893], [-2.054, 3.584, 13.886], [0.0, 3.576, 10.549], [-3.097, 1.788, 10.549], [0.0, 0.0, 10.549], [-3.097, -1.788, 10.549], [-1.032, 1.788, 8.856], [-4.13, 0.0, 8.856], [-1.032, 5.364, 8.856], [-4.13, 3.576, 8.856], [-5.162, -1.788, 7.132], [-2.065, 0.0, 7.132], [-5.162, 1.788, 7.132], [-2.065, 3.576, 7.132]]}}], "notes_on_the_results": {"notes": ["in the slab's own method the sheet's conduction edge lies at −0.04 eV from the Fermi level, so with 0.1 eV of smearing electrons enter that band and hold the Fermi level there; the electron barrier uses HSE06's edge with its spin–orbit shift, which lies at −0.51 eV from that one", "a negative electron barrier means that there is none, and its size is overstated, by up to 0.51 eV, since in the slab's own method, which has no spin–orbit coupling, that band begins to fill so much later"]}, "run_times": ["starting structure from the learned potential PET-MAD (39 atoms): 18 s on 16 vCPUs (AMD EPYC).", "r²SCAN+rVV10 relaxation in our DFT code (39 atoms): 746 s on 16 vCPUs (Intel Xeon).", "r²SCAN+rVV10 single point in our DFT code (39 atoms): 110 s on 16 vCPUs (AMD EPYC).", "r²SCAN+rVV10 single points on the whole and its two parts in our DFT code (39 atoms): 113 s on 16 vCPUs (Intel Xeon).", "HSE06 run on the free sheet of Bi₂Se₃ for its spin–orbit shifts, without the coupling, started from r²SCAN, in our DFT code (5 atoms): 58 s on 16 vCPUs (Intel Xeon).", "HSE06 run on the free sheet of Bi₂Se₃ for its spin–orbit shifts, with the coupling, started from r²SCAN, in our DFT code (5 atoms): 725 s on 16 vCPUs (Intel Xeon)."]}